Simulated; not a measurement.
{"material": "amorphous Ge₃₉Si₁₇Se₄₄", "nominal_atomic_percent": {"Ge": 39.0, "Se": 44.0, "Si": 17.0}, "how_its_cells_were_made": "A learned potential (a NEP) cooled 6 melts of about 100 atoms (starting temperature 1200 K) at 0.7 K/ps, under 0.3 GPa, and another, PET-MAD, annealed them. VASP, in r²SCAN+rVV10 without spin, then relaxed each glass's atoms and volume at 0 K. The melts were cooled under a load, which was chosen to bring six trial glasses near their measured densities. So fast a quench leaves more disorder than a real glass has, and the composition may really crystallise or unmix.", "cell": "Number 2 of 6. One cell's values scatter about the glass's.", "atoms_in_the_cell": {"Ge": 39, "Se": 44, "Si": 17}, "structure": {"method": "A learned potential's quench, last relaxed in r²SCAN+rVV10 by our DFT code.", "cubic_cell_side_angstrom": 13.888, "positions_angstrom": {"Ge": [[1.71, 6.1, 0.09], [11.19, 13.52, 3.57], [7.14, 4.36, 5.88], [13.87, 4.03, 2.37], [4.83, 4.03, 5.12], [2.51, 1.01, 4.89], [5.03, 13.11, 13.88], [6.98, 12.4, 7.1], [4.49, 11.97, 6.96], [7.69, 10.48, 1.68], [9.44, 6.36, 12.33], [2.98, 5.64, 4.49], [4.59, 8.28, 1.96], [2.4, 13.35, 6.91], [4.99, 8.58, 12.41], [8.86, 5.52, 1.81], [12.99, 6.42, 2.6], [9.83, 13.1, 8.49], [7.65, 5.89, 3.98], [2.39, 4.64, 2.13], [8.03, 0.38, 3.94], [9.45, 7.82, 4.25], [5.94, 8.78, 5.07], [4.24, 10.63, 9.05], [5.72, 11.93, 2.03], [4.92, 10.89, 11.42], [5.07, 6.82, 10.64], [3.05, 8.21, 0.05], [4.64, 8.23, 8.66], [7.54, 5.96, 7.78], [8.41, 12.07, 5.1], [5.23, 6.78, 3.82], [3.55, 2.43, 2.42], [7.97, 9.82, 4.04], [3.97, 10.48, 2.93], [8.28, 2.06, 5.92], [12.1, 4.39, 13.05], [6.51, 8.65, 0.49], [9.7, 1.3, 2.25]], "Se": [[9.93, 3.83, 0.63], [12.74, 13.51, 13.65], [5.7, 2.34, 9.82], [1.98, 10.42, 9.85], [13.81, 1.89, 10.69], [2.81, 1.82, 12.47], [2.66, 4.15, 8.77], [8.49, 8.08, 10.73], [2.69, 0.29, 9.17], [4.52, 1.83, 6.34], [11.82, 4.74, 9.52], [12.58, 12.17, 10.42], [0.39, 12.0, 6.78], [11.31, 11.39, 2.39], [13.46, 2.81, 0.37], [7.33, 6.4, 0.11], [10.3, 10.56, 12.86], [1.45, 5.54, 11.65], [13.84, 9.8, 13.1], [6.5, 12.55, 12.06], [7.77, 0.72, 7.9], [6.04, 2.96, 13.35], [9.76, 6.76, 7.37], [13.25, 8.63, 8.23], [11.89, 1.44, 7.63], [8.33, 4.46, 11.13], [0.81, 8.45, 4.66], [12.91, 5.63, 6.02], [5.78, 3.23, 3.07], [11.24, 3.02, 4.28], [10.48, 7.28, 2.09], [10.4, 1.41, 11.1], [1.79, 11.24, 2.23], [8.88, 13.75, 0.37], [13.14, 6.58, 0.11], [13.57, 0.2, 3.55], [1.04, 2.77, 5.83], [11.19, 9.09, 5.32], [8.03, 11.35, 8.93], [10.61, 12.45, 5.94], [3.05, 12.03, 12.69], [6.78, 8.32, 7.36], [3.18, 7.04, 7.17], [5.69, 13.68, 3.67]], "Si": [[7.33, 6.22, 10.18], [10.53, 2.83, 6.43], [9.63, 11.68, 0.87], [4.53, 3.08, 11.66], [13.49, 2.43, 4.1], [1.97, 10.38, 0.14], [4.11, 10.27, 5.31], [1.07, 10.09, 7.8], [11.87, 2.49, 9.68], [3.48, 5.0, 10.79], [12.4, 0.3, 11.5], [2.39, 8.98, 6.24], [3.81, 2.17, 8.56], [12.96, 7.9, 6.09], [4.35, 1.59, 0.27], [12.39, 11.51, 12.61], [11.12, 4.96, 7.34]]}}, "density": {"method": "The volume that VASP's r²SCAN+rVV10 gave after the learned potential's quench.", "known_error": "It was about 4% under the measured density in 32 chalcogenide glasses and films.", "g_per_cm3": 4.21}, "thermal_conductivity": {"method": "Calculated by the harmonic theory of Allen and Feldman, in r²SCAN+rVV10 without spin, by our plane-wave PAW DFT code. That relaxed the cell's atoms again at its volume, to 0.003 eV/Å, and found its force constants by perturbation theory, at 300 eV and Γ. They were interpolated to 4×4×4 wavevectors, with the long-ranged forces of the Born charges. A mode's diffusivity sums its couplings to the others by the heat flux, and we gave that sum's delta function a Gaussian's standard deviation of 0.5 meV, which is four spacings of the lower half of the modes. The modes have Bose–Einstein statistics, and the structure is frozen at every temperature. Anharmonicity, the long free paths of sound waves, any electrons' heat and a film's interfaces are left out.", "known_error": "It usually reads low, and it failed its check on changes. For about 35 chalcogenide glasses and films at room temperature, it gave a median of about 0.75 of the measured value, and 0.6 to 1.15 for eight in ten. Most bulk selenides read about 0.7, as did Ge₂Sb₂Te₅, the best-measured film, while one laboratory's films and two Te-rich glasses mostly read high. It followed the changes among bulk Ge–Ga–Se glasses, but among like tellurides it did worse than assuming none. Other temperatures are unchecked, and many such glasses soften or crystallise below 600 K.", "at_300_k_w_per_m_k": 0.208, "along_x_y_and_z_at_300_k_w_per_m_k": [0.188, 0.213, 0.224], "by_temperature_w_per_m_k": {"100 K": 0.179, "150 K": 0.195, "200 K": 0.203, "250 K": 0.206, "300 K": 0.208, "400 K": 0.211, "500 K": 0.212, "600 K": 0.212}}, "dielectric_response": {"method": "Perturbation theory in r²SCAN+rVV10 by our DFT code, on one shifted k-point, with the ions' part from the harmonic modes at Γ. One soft mode can dominate that part in a cell.", "known_error": "These weren't checked against measurements, and defect levels in a quenched cell's gap can inflate them. In 99 chalcogenide cells the electronic constant was a median 6% above that of a method in VASP, and the static one 9%. In this cell, the program warned that the k-points may be too few for this response.", "electronic_dielectric_constant": 9.95, "static_dielectric_constant": 14.2, "mean_born_charges_e": {"Ge": 1.02, "Se": -1.65, "Si": 1.95}}, "run_times": ["r²SCAN+rVV10 relaxation, perturbation theory with a field and Allen–Feldman sums in our DFT code (100 atoms): 924 s on 16 vCPUs (AMD EPYC)."]}